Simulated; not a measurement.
{"formula": "Zn2GeSiN4", "space_group": "I-4", "property": "point defect", "of": {"defect": "Ge on Si's site"}, "method": {"name": "HSE06 supercell at one k-point, with the atoms held where r²SCAN left them after a search in PBEsol, and corrected for its size", "program": "VASP 6.6.1, with our DFT code for the band gap and the permittivities, and pydefect 0.10.1 for the correction", "known_error": "This sort of defect wasn't checked systematically, but donors' levels deeper than 0.1 eV were 0.3 eV from measured ones on average, and anion vacancies' 0.5 eV."}, "notes": ["Charges from +2 to −2 were calculated, in a supercell of 80 atoms whose images lie 9.6 Å apart. There, at one mean-value k-point, away from Γ, VASP relaxed 15 defect structures with PBEsol, and then, with r²SCAN, the best at each charge that the defect held. A relaxation stops, often at its first step in the second functional, once it is predicted to gain under 4 meV more in the first or 8 meV in the second, and that gain is counted. One that runs out of steps may have up to 50 meV left. The size correction (after Kumagai and Oba) uses a static permittivity of 9.5 to 9.8 by axis.", "VASP then ran HSE06 on one of the defect's structures and on the perfect cell, with the atoms held. Those are the states that were stable in r²SCAN or might become so, and the hybrid hasn't tested any other charge. The valence-band top is the perfect cell's highest level, moved by r²SCAN's step from its k-point to the true top, and the gap of 4.0 eV is HSE06's by our DFT code.", "An electron that might trap itself beside it wasn't sought. Only the nearest neighbours are listed, so longer bonds may be left out.", "The remaining notes are on the crystal's structure and ground state.", "The gap in r²SCAN is typically 20 to 30% too narrow, by our tests."], "caution": "Some of these results are doubtful; see the notes after them.", "values": {"host_band_gap_eV": 4.0, "stable_charges": [0], "transition_levels": []}, "structure": {"cell": {"a": 4.496, "c": 8.515}, "sites": [["Zn", "2a", 0, 0, 0], ["Zn", "2c", 0, 0.5, 0.25], ["Ge", "2b", 0, 0, 0.5], ["Si", "2d", 0, 0.5, 0.75], ["N", "8g", 0.2059, 0.2607, 0.6299]], "relaxed_in": "r²SCAN", "starting_structure": "a calculated one from the Open Quantum Materials Database"}, "ground_state": {"method": "r²SCAN", "program": "our DFT code", "energy_above_hull_meV_per_atom": 9, "magnetic_order": "none"}, "notes_on_the_results": {"notes": ["The defect is neutral at every Fermi level, with no level found in the gap. No positive state was found to be stable in the gap. No negative state was found to be stable in the gap.", "Counting from the valence-band top, the study from r²SCAN's energies, in the same gap, has no level in the gap.", "At a charge of 0, it has 4 N at 1.86 Å, where Si had 4 N at 1.75 Å.", "HSE06 often makes so wide a gap too narrow, by a few tenths of an eV or, in the widest, by over 2 eV, so levels may lie further from one edge or both than is given, and one just inside the true gap may be missed.", "Another form of this crystal is 4 meV per atom lower, so this one may be unstable to a distortion that this supercell can't hold."]}, "run_times": {"this_property": ["Our DFT code, r²SCAN single point (8 atoms, 5×5×5 k-mesh): 5 s on 4 vCPUs (AMD EPYC).", "Our DFT code, HSE06 single point with band energies (8 atoms, 75 k-points, bands at 3 k-points): 25 s on 16 vCPUs (AMD EPYC).", "Our DFT code, r²SCAN single point with band energies (8 atoms, 245 k-points, bands at 4 k-points): 7 s on 4 vCPUs (AMD EPYC).", "Our DFT code, r²SCAN DFPT Γ-point phonons, permittivity and Born charges with their ground state (8 atoms, 5×5×5 k-mesh, further k-points of its own for the field's response): 21 s on 16 vCPUs (Intel Xeon).", "pydefect, finite-size charge corrections, 14 runs: 2 to 3 s each on 4 vCPUs (AMD EPYC), summing to 35 s.", "Its runs, timed or not, include those on the perfect crystal, and the semilocal search for the defect's structures."]}}